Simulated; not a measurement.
{"formula": "Ti5TaC4", "space_group": "C2/m", "property": "surface energy and work function", "of": {"face": "(2 0 -1)", "termination": "half a plane of Ti, with Ti at 0.11 Å and 2 C at 1.27 Å beneath it as cut"}, "method": {"name": "r²SCAN on a slab", "program": "dft", "known_error": "In our r²SCAN tests on four faces of Fe and Ni, work functions were 0.25 to 1.0 eV too low, and Fe's mean surface energy matched measurement; other magnets' are untested."}, "notes": ["The slab was started in the crystal's magnetic order, and no other was tried at the face.", "The surface stress is rough: in our test on one face of a metal, it went from 0.8 to 1.9 N/m with the mesh and the thickness.", "The cut leaves half of one plane on each side, and a face that ends in a whole plane can have very different values.", "The cut breaks 49.6 Ti–Ti (2.95 to 3.28 Å), 16.5 Ti–C (2.11 to 2.16 Å) and 4.1 Ti–Ta (3.08 Å) bonds per nm², for the two new faces together.", "The slab is bare and stoichiometric. A learned potential (PET-OMat) chose its cut and starting positions, from which r²SCAN relaxed it. A reconstruction may have been missed, and no other thickness was tried.", "The values leave out spin–orbit coupling."], "caution": "The crystal's structure or ground state is in some doubt; see the notes after the results.", "values": {"surface_energy_J_per_m2": 2.97, "work_function_eV": 3.65, "tensile_surface_stress_averaged_over_directions_N_per_m": 0.9, "outer_atoms_move_out_from_slab_middle_A": {"Ti": -0.39}}, "structure": {"cell": {"a": 13.271, "b": 3.101, "c": 6.17, "beta": 105.03}, "sites": [["Ti", "2a", 0, 0, 0], ["Ti", "4i", 0.3318, 0, 0.1785], ["Ti", "4i", 0.335, 0, 0.648], ["Ta", "2c", 0, 0, 0.5], ["C", "4i", 0.1715, 0, 0.5933], ["C", "4i", 0.496, 0, 0.2411]], "relaxed_in": "r²SCAN", "starting_structure": "a calculated one from the Alexandria database", "slab": {"atoms": 60, "thickness_A": 15.2, "surface_cell": {"a": 3.1, "b": 15.6, "gamma": 90.0}}}, "ground_state": {"method": "r²SCAN", "program": "dft", "energy_above_hull_meV_per_atom": 67, "magnetic_order": "antiferromagnetic"}, "notes_on_the_results": {"notes": ["Another cut of this face gives 2.99 J/m², as the mean of its two sides.", "The remaining notes are on the crystal's structure and ground state.", "Only some starts reach its moments, and DFT often gives such a metal moments that the real one lacks, so this one's may not be real."]}, "run_times": {"this_property": ["The learned potential PET-OMat, first guess at the structure, which DFT may not use (20 atoms): 10 s on 4 vCPUs (AMD EPYC).", "The learned potential PET-OMat, screening and relaxations of candidate slabs, 4 runs: from 69 s (at most 96 atoms, 1 face) to 4.9 min (at most 157 atoms, 7 faces) on 16 vCPUs (AMD EPYC), summing to 12 min.", "r²SCAN relaxation in a fixed cell, 6 runs (spin-polarised, cell with vacuum): from 1.7 min (20 atoms, 72 k-points, 6 steps) to 8.8 min (60 atoms, 36 k-points, 7 steps) on 16 vCPUs (AMD EPYC), summing to 25 min.", "r²SCAN single point, 10 runs: from 35 s (40 atoms, 90 k-points, cell with vacuum) to 9.6 min (60 atoms, 72 k-points, spin-polarised, cell with vacuum) on 16 vCPUs (AMD EPYC), summing to 36 min.", "Together these used 20 vCPU-hours.", "These runs were for 5 cuts of its faces together."]}}